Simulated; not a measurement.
{"formula": "TiFeGa5", "space_group": "P4/mmm", "property": "magnetocrystalline anisotropy and orbital moments", "method": {"name": "r²SCAN with spin–orbit coupling, in the projected form, by second variation, summed by tetrahedra", "program": "dft", "known_error": "On 20 ferromagnetic metals in our tests, given their measured structures and orders, it had the measured easy direction for 16 and the anisotropy constant within a factor of two for 10, but another order can reverse its sign. r²SCAN has no unique form for spins that can tilt. On 60 random magnets with small cells, in the DFT code but with smearing, older PAW data and coarser k-meshes, the spin–orbit part in its multicollinear form, which we trust less, differed from the projected form's by a median of 21%, and had the other sign for 6. In the projected form, second variation came within 10% of self-consistent runs for 56 of the 58 of those that had both."}, "notes": ["In the calculated order, spins are opposed in all of the Fe–Fe pairs at 4.03 Å and in none at 5.69 Å. The real crystal's pattern can be another.", "The anisotropy is for 0 K, and includes the dipolar energy. We haven't tested the orbital moments against measurements.", "The remaining notes are on the crystal's structure and ground state.", "r²SCAN puts the magnetic metals Cr, Fe and Co too low in energy beside many of their compounds, so one that has been made can seem unstable, most of all where that element is among its competing phases.", "r²SCAN can give a metal moments that are too large, or that the real one lacks, and can choose the wrong order."], "structure": {"cell": {"a": 4.026, "c": 6.584}, "sites": [["Ti", "1a", 0, 0, 0], ["Fe", "1b", 0, 0, 0.5], ["Ga", "1c", 0.5, 0.5, 0], ["Ga", "4i", 0, 0.5, 0.2951]], "relaxed_in": "r²SCAN", "starting_structure": "a calculated one from the Alexandria database"}, "values": {"anisotropy_constant_MJ_per_m3": -0.44, "anisotropy_energy_meV_per_magnetic_atom": -0.29, "easy_plane_at_right_angles_to": "c", "direction_is_clear_of_the_k_point_error": true, "orbital_moments_μB": {"spins along c": {"Fe": 0.046}, "spins along a": {"Fe": 0.056}}}, "ground_state": {"method": "r²SCAN", "program": "dft", "energy_above_hull_meV_per_atom": 30, "magnetic_order": "antiferromagnetic"}, "notes_on_the_results": {"notes": ["Spin–orbit coupling is added to the collinear state by second variation. In r²SCAN the spin moments within atomic spheres are Fe ±1.81 μB.", "The spins lie in the plane at right angles to c. Along c they cost 0.295 meV per magnetic atom more, so K = −0.44 MJ/m³, to within about 0.01 from the k-points and how they are summed.", "In meV per magnetic atom, the energy along a less that along c is made of −0.287 from spin–orbit coupling in second variation with smearing, −0.013 from removing the smearing and +0.006 from the dipolar fields between the atoms (without a sample's shape). Half the change in each element's spin–orbit energy is Ti −0.019, Fe −0.146, Ga −0.119. That splits what two elements cause together equally between them, and would add up to the first part if second order were exact.", "Orbital moments are means over a site's atoms, projected on orthogonalised (Löwdin) atomic orbitals, in second variation, and positive where parallel to the atom's spin.", "The dipolar part is summed over the spin density of the run without spin–orbit coupling. It leaves out each atom's field on itself, taking an atom to be all the points that lie nearest to it. With touching spheres as the atoms, it would be +0.008 meV per magnetic atom, in place of +0.006.", "In its projected form, r²SCAN sees the spin density only along the direction that is being tested, so a tilt of the spins away from that direction has no exchange field.", "The finest k-mesh has 1,944 points. The directions' energies are summed on it by tetrahedra, which have no smearing but converge more slowly with the k-mesh. The density, the spin and orbital moments and the elements' shares have a Gaussian smearing of 0.1 eV. The PAW data and the cutoff, of 561 eV, are the defaults of the DFT code."]}, "run_times": {"this_property": ["r²SCAN single point (14 atoms, 243 k-points, spin-polarised): 85 s on 4 vCPUs (Intel Xeon).", "NumPy and SciPy, dipolar sum over the spin density: 21 s on 4 vCPUs (Intel Xeon).", "r²SCAN single point with force-theorem magnetic anisotropy, continued from the converged state (14 atoms, 243 k-points, 1,944-point k-mesh for the non-self-consistent bands, spin-polarised): 11 min on 4 vCPUs (Intel Xeon).", "Together these used 53 vCPU-minutes."]}}